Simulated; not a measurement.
{"formula": "K2Cu2NpSe4", "space_group": "C2/m", "property": "orbital make-up of the electronic states", "method": {"name": "r²SCAN+rVV10, with Löwdin's projections of the states", "program": "our DFT code", "known_error": "In our tests on 61 crystals, our DFT code and VASP agreed within 0.05 eV on a centre and 1 point on a share nine times in ten, but another choice of orbitals often changes a share by 10 to 60% of itself, and typically moves a centre by 0.1 eV, or by 0.3 for an early metal's d and 0.7 for a metal's p."}, "notes": ["Our DFT code projects the states on free atoms' orbitals, made orthogonal by Löwdin's method, and our own script averages over energy, so counts and shares are approximate.", "A shell's centre is the mean energy of the middle 80% of its filled states, over all its element's atoms, and its marks are the means around their 10% and 90% points. Its count includes its share of the bonds, so a formally empty shell has one too.", "Energies are from the valence-band top, and states are counted down to −12 eV, or −17 for K 3p, Np 6d and Se 4p. A shell may have gaps between its marks, so its centre is a mean and needn't be a level. Weight in a distant band can pull a mark far out, and the centre too.", "In reality the 5f states of Np are much changed by spin–orbit coupling and by correlation, which are left out, so their figures are only a rough guide.", "The shares of the highest filled and the lowest empty state are means over any states that are degenerate with them. Those within 0.3 eV can differ, since a flatter band nearby can outweigh that state.", "The rest of the states lies in shells that aren't named, such as most elements' outer s, or in no orbital, as between the atoms. Most metals' empty p shells aren't projected on, so their neighbours' counts and shares take in part of that weight.", "The d shell of Np is wide enough to take in part of the neighbours' states, so its weight in the filled states can be too high.", "These states are calculated without spin–orbit coupling, which would split Se 4p.", "The remaining notes are on the crystal's structure and ground state.", "A partly filled 5f shell has several states in r²SCAN, and a calculation can end in one that is up to 0.1 eV per atom above the lowest, with another gap and another ranking of the magnetic orders.", "The ground state's moments on neptunium are the spins alone, without the orbital moments that spin–orbit coupling brings. The real moments on neptunium, and their order, may be quite different, or they may vanish.", "r²SCAN puts the filled 5f levels of neptunium too high and the empty ones too low, so the real gap may be much wider than r²SCAN's.", "r²SCAN+rVV10 can choose the wrong magnetic order, or give one to a crystal that really has none."], "caution": "The crystal's structure or ground state is in some doubt; see the notes after the results.", "structure": {"cell": {"a": 14.753, "b": 4.066, "c": 7.793, "beta": 109.86}, "sites": [["K", "4i", 0.1354, 0, 0.5627], ["Cu", "4i", 0.3174, 0, 0.0113], ["Np", "2a", 0, 0, 0], ["Se", "4i", 0.2011, 0, 0.1812], ["Se", "4i", 0.4788, 0, 0.2396]], "relaxed_in": "r²SCAN+rVV10", "starting_structure": "a calculated one from the Alexandria database"}, "values": {"filled_shells": {"K 3p": {"electrons_per_atom": 6.0, "centre_eV": -14.42, "lower_mark_eV": -14.6, "upper_mark_eV": -14.1}, "Cu 3d": {"electrons_per_atom": 9.7, "centre_eV": -2.15, "lower_mark_eV": -3.6, "upper_mark_eV": -0.9}, "Np 6d": {"electrons_per_atom": 2.4, "centre_eV": null, "lower_mark_eV": null, "upper_mark_eV": -1.4}, "Np 5f": {"electrons_per_atom": 4.0, "centre_eV": -1.27, "lower_mark_eV": -2.5, "upper_mark_eV": -0.7}, "Se 4p": {"electrons_per_atom": 4.8, "centre_eV": -3.06, "lower_mark_eV": -4.7, "upper_mark_eV": -1.0}}, "shares_within_0.3_eV_of_the_valence_band_top_percent": {"Se 4p": 47, "Cu 3d": 41, "Np 5f": 7, "Np 6d": 3, "the rest": 2}, "shares_within_0.3_eV_of_the_conduction_band_bottom_percent": {"Np 5f": 77, "Se 4p": 13, "Cu 3d": 4, "Np 6d": 2, "the rest": 3}, "shares_of_the_highest_filled_state_percent": {"Se 4p": 50, "Cu 3d": 37, "Np 5f": 12, "the rest": 1}, "shares_of_the_lowest_empty_state_percent": {"Np 5f": 83, "Se 4p": 12, "Cu 3d": 2, "the rest": 3}}, "ground_state": {"method": "r²SCAN+rVV10", "program": "our DFT code", "energy_above_hull_meV_per_atom": 0, "magnetic_order": "antiferromagnetic", "kind_of_order_is_decided_in_this_method": false}, "notes_on_the_results": {"notes": ["Part of Np 6d lies far down, among the s bands, which pull its lower mark down to −13.1 eV, and can pull its centre too, which comes out at −4.49 eV, so neither is given as a value.", "The highest energy at which K 3p holds most of the states is −14.26 eV, and the next band begins 0.40 eV above that.", "The remaining notes are on the crystal's structure and ground state.", "The magnetic order is undecided, since the lowest states are too close to rank with confidence.", "The gap depends on the order: in r²SCAN+rVV10 and on the same k-points, another state, with a net moment of 3.0 μB per formula unit, has a gap that is 0.10 eV narrower."]}, "run_times": {"this_property": ["Our DFT code, r²SCAN+rVV10 single point with density of states (18 atoms, 84 k-points, 448-point k-mesh for the density of states, spin-polarised): 4.0 min on 16 vCPUs (Intel Xeon)."]}}